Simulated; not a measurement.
{"formula": "Y4AsTe3", "space_group": "I4/mmm", "property": "optical response and colour of a metal", "method": {"name": "r²SCAN+rVV10", "program": "dft", "known_error": "In our tests on 21 metals, its reflectance near 633 nm missed the measured one by 4 percentage points in the median, but by 19 to 28 in copper, TiN and AuAl₂, and in an earlier test by 38 in VN."}, "notes": ["The spectrum is that of independent particles, without local fields or spin–orbit coupling. The free electrons' damping isn't calculated, but taken as 0.1 eV. The transitions between bands are smeared by 0.1 eV, and their lifetimes, which would smooth peaks and dips, are left out.", "A reflectance is a flat surface's at normal incidence, and the colour is that of its mirror reflection in daylight. They and ε are means over polarisations. The film is free-standing and has that mean ε, and the sunlight is AM1.5G. The sphere is far smaller than the wavelength, and a value for a range is a mean over photon energy. The dip is the lowest clear local minimum from 390 to 750 nm, and its place is only rough.", "The lowest plasmon is taken as the first energy at which ε₁ rises through zero with an ε₂ under 2, or under 5 if that zero is sharp. The strongest peak of energy loss can lie far higher."], "caution": "The crystal's structure or ground state is in some doubt; see the notes after the results.", "values": {"unscreened_plasma_energy_of_free_electrons_eV": 4.51, "least_unscreened_plasma_energy_over_polarisations_eV": 2.64, "polarisation_of_plasmon_and_onset": "across c", "lowest_plasmon_eV": 1.84, "interband_onset_eV": null, "width_of_clear_window_above_plasmon_eV": 0.0, "reflectance_percent": {"450 nm": 22, "550 nm": 15, "633 nm": 15, "650 nm": 18}, "permittivity_at_633_nm": {"ε1": 0.79, "ε2": 2.2}, "dip_in_reflectance": {"wavelength_nm": 600, "reflectance_percent": 12}, "interband_ε2": {"0.5 eV": 31, "0.75 eV": 29, "1 eV": 7.2, "1.25 eV": 3.1, "1.5 eV": 2.3, "2 eV": 1.9, "3 eV": 4.6, "5 eV": 9.3}, "colour_CIELAB": {"L*": 45, "a*": 4, "b*": -14, "C*": 15}, "sunlight_absorbed_by_an_opaque_piece_percent": 50, "daylight_through_a_10_nm_film_percent": 76, "width_of_hyperbolic_range_eV": 0.0, "absorption_of_a_small_sphere_in_water_um2_per_um3": {"400 to 700 nm": 14, "700 to 1350 nm": 24}, "mean_interband_ε2_from_800_to_2500_nm": 14}, "structure": {"cell": {"a": 6.053, "c": 12.185}, "sites": [["Y", "4c", 0, 0.5, 0], ["Y", "4e", 0, 0, 0.2285], ["As", "2a", 0, 0, 0], ["Te", "2b", 0, 0, 0.5], ["Te", "4d", 0, 0.5, 0.25]], "relaxed_in": "r²SCAN+rVV10", "starting_structure": "a calculated one from the Alexandria database"}, "ground_state": {"method": "r²SCAN+rVV10", "program": "dft", "energy_above_hull_meV_per_atom": 56, "magnetic_order": "none"}, "notes_on_the_results": {"notes": ["The free electrons' plasma energy is 4.51 eV (5.2 across c and 2.6 along c). The plasmon is given for light polarised across c, where the crystal conducts best. With the transitions between bands, the lowest plasmon lies at 1.84 eV, where that polarisation's ε₁ rises through zero and ε₂, with the free electrons' part, is 1.8. By axis, the lowest plasmons are: 1.84 eV across c and none under 8 eV (a zero at 0.30 eV is too damped) along c.", "Up to 8 eV, the mean ε₂ of the transitions between bands has local peaks of 37 at 0.6 eV and 9.4 at 4.9 eV. For light polarised across c, the ε₂ of the transitions between bands is already over 1 at 0.3 eV, the lowest energy that is looked at, so no onset is given. It is over 1 at the plasmon, so no clear window, in which it would stay under 1, opens there.", "At 633 nm, by axis, ε is 1.3 + 1.7i across c and −0.16 + 3.0i along c. Depending on the polarisation, it reflects 9% across c and 25% along c, a contrast of 16 points.", "Between 0.5 and 5 eV, a small sphere of it in water absorbs with its most prominent peak at 1.58 eV, where its cross-section for each volume is 71 μm² per μm³ and ε is −3.4 + 1.9i for the polarisation that absorbs most. The sphere's plasmon needs ε₁ near −3.5 and a small ε₂.", "From 0.3 eV, the lowest energy that is looked at, to 0.63 eV, ε₁ is negative for one polarisation and positive for another, and that is the widest of several such stretches. But to count as hyperbolic it has to be larger in size than ε₂ in both, and no such range is 0.05 eV wide. Within that stretch it comes nearest at 0.43 eV, where ε is −133 + 41i across c and 35 + 68i along c.", "The remaining notes are on the crystal's structure and ground state.", "Another structure of this formula, one from Alexandria in space group Cmmm, lies 38 meV per atom below the crystal."]}, "run_times": {"this_property": ["r²SCAN+rVV10 single point with independent-particle optics (8 atoms, 245 k-points, 138 bands, k·p interpolation between the k-points): 91 s on 4 vCPUs (Intel Xeon)."]}}